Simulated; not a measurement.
{"formula": "Ni7Pt2Cu", "space_group": "P-1", "property": "Bader charges", "method": {"name": "r²SCAN, with Bader's analysis of the density", "program": "our DFT code", "known_error": "In our tests on over 100 crystals, our DFT code's and VASP's mean charges of an element differed by 0.01 e in the median, and by about 0.3 e at most, in perchlorates, where our DFT code's match a calculation with all the electrons."}, "notes": ["A Bader charge is not an oxidation state: in a salt it's usually smaller, and in an alloy it also counts how the atoms share the space.", "Our own script averages the atoms' charges, and gives any maximum of the density on a bond between two like atoms of a non-metal or metalloid to those atoms.", "Electrons between the atoms, as in an electride, count as an atom's unless the density has a maximum there.", "The values leave out spin–orbit coupling.", "The remaining notes are on the crystal's structure and ground state.", "r²SCAN can give a metal moments that are too large, or that the real one lacks, and can choose the wrong order."], "values": {"mean_charges_e": {"Ni": 0.15, "Pt": -0.64, "Cu": 0.2}, "mean_basin_volumes_Å3": {"Ni": 10.6, "Pt": 16.5, "Cu": 10.3}}, "structure": {"cell": {"a": 4.397, "b": 4.414, "c": 6.782, "alpha": 108.59, "beta": 102.27, "gamma": 99.85}, "sites": [["Ni", "1a", 0, 0, 0], ["Ni", "2i", 0.2083, 0.4017, 0.3975], ["Ni", "2i", 0.2962, 0.5944, 0.0971], ["Ni", "2i", 0.4102, 0.8038, 0.8059], ["Pt", "2i", 0.1058, 0.2073, 0.7073], ["Cu", "1f", 0.5, 0, 0.5]], "relaxed_in": "r²SCAN", "starting_structure": "a calculated one from the Alexandria database"}, "ground_state": {"method": "r²SCAN", "program": "our DFT code", "energy_above_hull_meV_per_atom": 38, "magnetic_order": "ferromagnetic"}, "run_times": {"this_property": ["Our DFT code, r²SCAN single point with Bader charges (10 atoms, 847 k-points, spin-polarised): 4.8 min on 16 vCPUs (AMD EPYC)."]}}